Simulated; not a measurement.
{"formula": "InTaO4", "space_group": "P2/c", "property": "the elastic constants, and the bulk, shear and Young's moduli", "method": {"name": "small strains, starting from the crystal as relaxed in optB88-vdW", "program": "VASP 6.6.1", "run_in": "optB88-vdW", "as_run": ["VASP strained the relaxed crystal, in optB88-vdW."], "in_general": "The cell is strained slightly along each independent direction, its atoms are relaxed, and the elastic constants are read from the stresses, in the ground state's own method and magnetic order. The moduli are Hill's means for a dense polycrystal at 0 K. They say how a perfect crystal gives at first, and nothing of when it yields or breaks. Our DFT code, VASP or ABINIT gives the forces and stresses, and our own scripts fit the constants to them. Outside our DFT code they also relax the atoms, and they correct VASP's stress for its cutoff."}, "notes": ["VASP strained the relaxed crystal, in optB88-vdW."], "values": {"bulk_modulus_in_GPa": 174, "shear_modulus_in_GPa": 70, "Young's_modulus_in_GPa": 185}, "structure": {"cell": {"a": 4.865, "b": 5.85, "c": 5.206, "beta": 91.28}, "sites": [["In", "2e", 0, 0.1771, 0.25], ["Ta", "2f", 0.5, 0.6724, 0.25], ["O", "4g", 0.2412, 0.1201, 0.5993], ["O", "4g", 0.2854, 0.3977, 0.0633]], "relaxed_in": "optB88-vdW", "starting_structure": "a measured one from the Crystallography Open Database"}, "notes_on_the_results": {"notes": ["Elastic constants in GPa (atoms relaxed under strains of about 1%, x along a and y in the plane of a and b): C₁₁ = 247, C₁₂ = 145, C₁₃ = 143, C₂₂ = 244, C₂₃ = 110, C₃₃ = 288, C₄₄ = 74.9, C₅₅ = 89.4, C₆₆ = 69.1, C₁₅ = 4.3, C₂₅ = −5.9, C₃₅ = 18.2, C₄₆ = −8.6.", "A polycrystal, by Hill's mean: bulk modulus 174 GPa, shear modulus 70.0 GPa, Young's modulus 185 GPa, Poisson's ratio 0.32."]}, "run_times": {"this_calculation": ["The learned potential PET-OMat, finite-difference Hessian to precondition DFT's relaxation, 9 runs (12 atoms): 9 to 11 s each on 4 vCPUs (AMD EPYC), summing to 89 s.", "VASP, optB88-vdW relaxation in a fixed cell for the elastic constants, 9 runs (12 atoms, 120 k-points): from 2.7 min (2 steps) to 6.8 min (4 steps) on 16 vCPUs, summing to 42 min.", "Together these used 11 vCPU-hours."]}}